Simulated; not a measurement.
{"series": "Core levels after a step on several surfaces: first TiCl₄ binds at X–H and loses Cl as HCl; and in this step the grafted group loses Cl as HCl to another X–H", "what_changes": "the surface", "about": "These values are gathered from the members' own records, and the series may have further members that aren't given here. A pair of members is compared in the methods that have both. The methods disagree on it if two put it in opposite orders, each by more than any stated margin, and it's otherwise too close to tell if one is within that margin. Signs are counted likewise. A percentage is null where the mean size is within the margin. Agreement between methods doesn't show that they're right.", "quantities": [{"quantity": "Ti 2p3/2 binding energy from the clean face's vacuum level, in eV", "methods_and_checks": ["Plane-wave PAW DFT in VASP 6.6.1, as the difference of total energies with and without a core hole, corrected on a surface for the hole's periodic images. Each functional takes the same structure, which r²SCAN+rVV10 in our DFT code relaxed, mostly from a learned potential's proposal. Each element's binding energies are tied to one measured line, so the functionals' agreement on their size shows little, and it's their changes between members that test them. The runs have a frozen core, and on our test molecules r²SCAN's 2p shifts of Al, Si, P and S were on average 6 to 7% larger than all-electron PySCF's, by up to 0.6 eV, and some metals' were off by as large a share or more. A small shift whose initial- and final-state parts nearly cancel can be off by a larger one. A member with unlike atoms of an element gives the sort that its note names. Unless the quantity names an element, that atom can be of another element from one member to the next, as the one that binds comes first. Outside metals each face has its own zero, its vacuum level, so a change of binding energy between faces includes that of their potentials, and spectra wouldn't show it as it stands. Members can differ in their site and coverage, and their own records have the known errors."], "members": [{"member": "hydroxylated anatase TiO₂(001), with 4.7 terminal OH per nm²", "note": "2p3/2 of Ti in Cl2Ti, bonded to 2 Cl, and to 2 O of the surface; its sort is unchecked against measurements", "r²SCAN": 463.13, "HSE06": 463.27, "PBEsol": 462.72}, {"member": "hydroxylated α-Al₂O₃(0001), with 15.3 bridging OH per nm²", "note": "2p3/2 of Ti in Cl2Ti, bonded to 2 Cl, and to 3 O of the surface; its own record has a doubt; its sort is unchecked against measurements. Its energy was slow to settle, probably as electrons drifted into a level that the hole pulls down, so every functional's value may include some or all of that transfer.", "r²SCAN": 461.62, "HSE06": 461.79, "PBEsol": 461.21}], "agreement": {"margin": 0.1, "all methods": {"on_each_member's_sign": {"agree": 2, "disagree": 0}, "on_each_pair's_order": {"agree": 1, "disagree": 0}}, "HSE06 against r²SCAN": {"on_each_member's_sign": {"agree": 2, "disagree": 0}, "on_each_pair's_order": {"agree": 1, "disagree": 0}, "mean_difference": 0.155, "mean_absolute_difference_as_percent_of_the_mean_size": 0.0, "mean_absolute_difference_in_changes_between_members_as_percent_of_their_mean_size": 2.0}, "PBEsol against r²SCAN": {"on_each_member's_sign": {"agree": 2, "disagree": 0}, "on_each_pair's_order": {"agree": 1, "disagree": 0}, "mean_difference": -0.41, "mean_absolute_difference_as_percent_of_the_mean_size": 0.1, "mean_absolute_difference_in_changes_between_members_as_percent_of_their_mean_size": 0.0}}}, {"quantity": "Cl 2p3/2 binding energy from the clean face's vacuum level, in eV", "methods_and_checks": ["Plane-wave PAW DFT in VASP 6.6.1, as the difference of total energies with and without a core hole, corrected on a surface for the hole's periodic images. Each functional takes the same structure, which r²SCAN+rVV10 in our DFT code relaxed, mostly from a learned potential's proposal. Each element's binding energies are tied to one measured line, so the functionals' agreement on their size shows little, and it's their changes between members that test them. The runs have a frozen core, and on our test molecules r²SCAN's 2p shifts of Al, Si, P and S were on average 6 to 7% larger than all-electron PySCF's, by up to 0.6 eV, and some metals' were off by as large a share or more. A small shift whose initial- and final-state parts nearly cancel can be off by a larger one. A member with unlike atoms of an element gives the sort that its note names. Unless the quantity names an element, that atom can be of another element from one member to the next, as the one that binds comes first. Outside metals each face has its own zero, its vacuum level, so a change of binding energy between faces includes that of their potentials, and spectra wouldn't show it as it stands. Members can differ in their site and coverage, and their own records have the known errors."], "members": [{"member": "hydroxylated anatase TiO₂(001), with 4.7 terminal OH per nm²", "note": "2p3/2 of Cl in Cl2Ti, bonded to Ti; its sort is unchecked against measurements", "r²SCAN": 204.43, "HSE06": 204.5, "PBEsol": 204.42}, {"member": "hydroxylated α-Al₂O₃(0001), with 15.3 bridging OH per nm²", "note": "2p3/2 of Cl in Cl2Ti, bonded to Ti; its own record has a doubt; its sort is unchecked against measurements", "r²SCAN": 202.32, "HSE06": 202.35, "PBEsol": 202.36}], "agreement": {"margin": 0.1, "all methods": {"on_each_member's_sign": {"agree": 2, "disagree": 0}, "on_each_pair's_order": {"agree": 1, "disagree": 0}}, "HSE06 against r²SCAN": {"on_each_member's_sign": {"agree": 2, "disagree": 0}, "on_each_pair's_order": {"agree": 1, "disagree": 0}, "mean_difference": 0.05, "mean_absolute_difference_as_percent_of_the_mean_size": 0.0, "mean_absolute_difference_in_changes_between_members_as_percent_of_their_mean_size": 1.9}, "PBEsol against r²SCAN": {"on_each_member's_sign": {"agree": 2, "disagree": 0}, "on_each_pair's_order": {"agree": 1, "disagree": 0}, "mean_difference": 0.015, "mean_absolute_difference_as_percent_of_the_mean_size": 0.0, "mean_absolute_difference_in_changes_between_members_as_percent_of_their_mean_size": 2.4}}}, {"quantity": "shift from the substrate's own line, of a surface atom that the species has changed, in eV", "methods_and_checks": ["Plane-wave PAW DFT in VASP 6.6.1, as the difference of total energies with and without a core hole, corrected on a surface for the hole's periodic images. Each functional takes the same structure, which r²SCAN+rVV10 in our DFT code relaxed, mostly from a learned potential's proposal. Each element's binding energies are tied to one measured line, so the functionals' agreement on their size shows little, and it's their changes between members that test them. The runs have a frozen core, and on our test molecules r²SCAN's 2p shifts of Al, Si, P and S were on average 6 to 7% larger than all-electron PySCF's, by up to 0.6 eV, and some metals' were off by as large a share or more. A small shift whose initial- and final-state parts nearly cancel can be off by a larger one. A member with unlike atoms of an element gives the sort that its note names. Unless the quantity names an element, that atom can be of another element from one member to the next, as the one that binds comes first. Outside metals each face has its own zero, its vacuum level, so a change of binding energy between faces includes that of their potentials, and spectra wouldn't show it as it stands. Members can differ in their site and coverage, and their own records have the known errors."], "members": [{"member": "hydroxylated anatase TiO₂(001), with 4.7 terminal OH per nm²", "note": "1s of surface O bonded to Ti, and to Ti of the species; its sort is unchecked against measurements", "r²SCAN": 0.41, "HSE06": 0.35, "PBEsol": 0.41}, {"member": "hydroxylated α-Al₂O₃(0001), with 15.3 bridging OH per nm²", "note": "1s of surface O bonded to 2 Al, and to Ti of the species; its own record has a doubt; its sort is unchecked against measurements", "r²SCAN": 0.08, "HSE06": 0.13, "PBEsol": 0.08}], "agreement": {"margin": 0.1, "all methods": {"on_each_member's_sign": {"agree": 1, "disagree": 0, "too_close_to_tell": 1}, "on_each_pair's_order": {"agree": 1, "disagree": 0}}, "HSE06 against r²SCAN": {"on_each_member's_sign": {"agree": 1, "disagree": 0, "too_close_to_tell": 1}, "on_each_pair's_order": {"agree": 1, "disagree": 0}, "mean_difference": -0.005, "mean_absolute_difference_as_percent_of_the_mean_size": 22.4, "mean_absolute_difference_in_changes_between_members_as_percent_of_their_mean_size": 33.3}, "PBEsol against r²SCAN": {"on_each_member's_sign": {"agree": 1, "disagree": 0, "too_close_to_tell": 1}, "on_each_pair's_order": {"agree": 1, "disagree": 0}, "mean_difference": 0.0, "mean_absolute_difference_as_percent_of_the_mean_size": 0.0, "mean_absolute_difference_in_changes_between_members_as_percent_of_their_mean_size": 0.0}}}]}